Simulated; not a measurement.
{"formula": "FrSeH", "space_group": "I4/m", "property": "spin–orbit splittings at the band edges", "method": {"name": "r²SCAN with spin–orbit coupling", "program": "dft", "known_error": "In our tests on 11 semiconductors with no atom heavier than tellurium, r²SCAN's split-off energies were typically 5% under the measured ones (in Carrier and Wei, arXiv:cond-mat/0403409), while its gaps are usually too narrow, and its spin splittings have had only one test against measurement (Sakano et al., arXiv:1205.3005)."}, "notes": ["The bands, and so the gap, were made self-consistent with spin–orbit coupling, with no atom moved.", "The crystal has an inversion, which with time reversal keeps every level twofold, so no band's spins are split.", "The remaining notes are on the crystal's structure and ground state.", "Nearly all the compounds of Fr from which the hull is built are copies of like elements' compounds, so a missing competing phase is likelier than usual.", "The gap in r²SCAN+rVV10 is typically 20 to 30% too narrow, by our tests.", "With spin–orbit coupling a gap in r²SCAN+rVV10 is usually too narrow, so it needn't be nearer the real one than the gap without."], "caution": "Some of these results are doubtful; see the notes after them.", "structure": {"cell": {"a": 8.568, "c": 9.547}, "sites": [["Fr", "4d", 0, 0.5, 0.25], ["Fr", "4e", 0, 0, 0.2408], ["H", "8h", 0.2542, 0.4199, 0], ["Se", "8h", 0.247, 0.7475, 0]], "relaxed_in": "r²SCAN+rVV10", "starting_structure": "a guess, made by putting other elements into another crystal's structure, with its cell estimated from like compounds, by learned potentials and a fit to DFT's volumes"}, "values": {"r²SCAN_gap_without_the_coupling_eV": 3.35, "r²SCAN_gap_with_the_coupling_eV": 3.2, "valence_top_at": "Γ", "conduction_bottom_at": "Γ", "valence_spin_splitting_meV": 0, "valence_spin_splitting_coefficient_α_eV_Å": 0, "conduction_spin_splitting_meV": 0, "conduction_spin_splitting_coefficient_α_eV_Å": 0}, "ground_state": {"method": "r²SCAN+rVV10", "program": "dft", "energy_above_hull_meV_per_atom": 0, "magnetic_order": "none"}, "notes_on_the_results": {"notes": ["Without the coupling, the valence edge at Γ has three levels within 74 meV. With it, the second pair of levels there lies 47 meV lower than the first, and the third 179 meV lower. The closest fit to one threefold level has a split-off energy of 144 meV. That doesn't count as a value, since without the coupling another level lies only 12 meV beyond them, and may be among those pairs.", "Without the coupling, the conduction edge isn't a threefold level that lies clear of the other bands, so it gets no split-off energy."]}, "run_times": {"this_property": ["r²SCAN single point, 2 runs (12 atoms): 14 s (3×3×3 k-mesh) and 30 s (108 k-points) on 4 vCPUs (Intel Xeon).", "r²SCAN single point with band energies, 2 runs (12 atoms, 3×3×3 k-mesh): 13 s (bands at 3 k-points) and 35 s (bands at 44 k-points) on 4 vCPUs (Intel Xeon).", "r²SCAN+SOC single point with band energies (12 atoms, 3×3×3 k-mesh, with a search for the band edges over many further k-points): 64 s on 16 vCPUs (AMD EPYC).", "Together these used 23 vCPU-minutes."]}}